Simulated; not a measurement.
{"formula": "Ta4SnGeC2", "space_group": "P-6m2", "property": "orbital make-up of the electronic states", "method": {"name": "r²SCAN, with Löwdin's projections of the states", "program": "our DFT code", "known_error": "In our tests on 61 crystals, our DFT code and VASP agreed within 0.05 eV on a centre and 1 point on a share nine times in ten, but another choice of orbitals often changes a share by 10 to 60% of itself, and typically moves a centre by 0.1 eV, or by 0.3 for an early metal's d and 0.7 for a metal's p."}, "notes": ["Our DFT code projects the states on free atoms' orbitals, made orthogonal by Löwdin's method, and our own script averages over energy, so counts and shares are approximate.", "A shell's centre is the mean energy of the middle 80% of its filled states, over all its element's atoms, and its marks are the means around their 10% and 90% points. Its count includes its share of the bonds, so a formally empty shell has one too.", "Energies are from the Fermi level, and states are counted down to −17 eV. A shell may have gaps between its marks, so its centre is a mean and needn't be a level. Weight in a distant band can pull a mark far out, and the centre too.", "Densities of states are of both spins, and are converged to about 5%, except beside narrow peaks and in dips. Those at the Fermi level are averaged over about 0.1 eV, so beside a steep edge they take in its tail.", "The rest of the states lies in shells that aren't named, such as most elements' outer s, or in no orbital, as between the atoms. Most metals' empty p shells aren't projected on, so their neighbours' counts and shares take in part of that weight.", "These states are calculated without spin–orbit coupling, which would split Sn 5p and Ta 5d.", "The remaining notes are on the crystal's structure and ground state.", "r²SCAN puts grey tin, the reference for Sn, about 0.1 eV per atom too far below white tin, the metal (against the real difference in Mehl et al., arXiv:2010.07168). So a metal's formation energy can be about 0.1 eV too high for each Sn atom, as our fit to measured intermetallics also finds, with a wide scatter. That changes its energy above the hull only where elemental Sn is a competing phase."], "structure": {"cell": {"a": 3.262, "c": 12.949}, "sites": [["Ta", "2g", 0, 0, 0.3512], ["Ta", "2h", "1/3", "2/3", 0.1758], ["Sn", "1a", 0, 0, 0], ["Ge", "1d", "1/3", "2/3", 0.5], ["C", "2i", "2/3", "1/3", 0.2624]], "relaxed_in": "r²SCAN", "starting_structure": "a calculated one from the Open Quantum Materials Database"}, "values": {"filled_shells": {"Ta 5d": {"electrons_per_atom": 4.0, "centre_eV": -3.75, "lower_mark_eV": null, "upper_mark_eV": -0.7}, "Sn 5s": {"electrons_per_atom": 1.4, "centre_eV": -8.38, "lower_mark_eV": -11.0, "upper_mark_eV": -3.9}, "Sn 5p": {"electrons_per_atom": 2.8, "centre_eV": -4.12, "lower_mark_eV": null, "upper_mark_eV": -1.4}, "Ge 4s": {"electrons_per_atom": 1.4, "centre_eV": -9.31, "lower_mark_eV": -11.0, "upper_mark_eV": -5.4}, "Ge 4p": {"electrons_per_atom": 2.9, "centre_eV": -3.52, "lower_mark_eV": -7.3, "upper_mark_eV": -1.0}, "C 2p": {"electrons_per_atom": 3.3, "centre_eV": -5.32, "lower_mark_eV": -7.0, "upper_mark_eV": -3.5}}, "states_at_the_fermi_level_per_eV_per_atom": 0.34, "mean_states_per_eV_per_atom_in_ranges_from_the_fermi_level": {"−1.5 to 0 eV": 0.38, "−0.3 to 0 eV": 0.28, "0 to 0.3 eV": 0.49, "0 to 1.5 eV": 0.46}, "shares_at_the_fermi_level_percent": {"Ta 5d": 75, "Sn 5p": 7, "C 2p": 7, "Ge 4p": 5, "Sn 5s": 1, "Ge 4s": 1, "the rest": 4}, "states_at_the_fermi_level_per_eV_per_atom_of_its_element": {"Ta 5d": 0.52, "Sn 5s": 0.039, "Sn 5p": 0.19, "Ge 4s": 0.028, "Ge 4p": 0.14, "C 2p": 0.091}}, "ground_state": {"method": "r²SCAN", "program": "our DFT code", "energy_above_hull_meV_per_atom": 82, "magnetic_order": "none"}, "repeats": [{"of": "the analysis of the shells", "report": ["Where the record gives no value, any figure that this repeat has for it isn't a value either.", "Our own script projected VASP's r²SCAN states of our DFT code's structure on free atoms' orbitals, made orthogonal by Löwdin's method, so counts and shares are approximate.", "Filled states per atom, of the shells that this analysis covers, with their centre, and in brackets their mean energies around the 10% and the 90% mark: Ta 5d, 4.0 electrons at −3.76 eV (−8.97 to −0.74); Sn 5s, 1.3 electrons at −8.35 eV (−10.98 to −3.84); Sn 5p, 2.8 electrons at −4.14 eV (−8.65 to −1.45); Ge 4s, 1.3 electrons at −9.30 eV (−11.03 to −5.34); Ge 4p, 2.9 electrons at −3.53 eV (−7.29 to −1.00); C 2p, 3.3 electrons at −5.32 eV (−7.01 to −3.51).", "Energies are from the Fermi level, and states are counted down to −17 eV. A shell may have gaps between its marks, and a little weight in a distant band can pull either one far out."]}, {"of": "the analysis of the Fermi level", "report": ["Where the record gives no value, any figure that this repeat has for it isn't a value either.", "Our own script projected VASP's r²SCAN states of our DFT code's structure on free atoms' orbitals, made orthogonal by Löwdin's method, so counts and shares are approximate.", "States at the Fermi level, per eV and per atom of each element: Ta 5d 0.512, Sn 5s 0.040, Sn 5p 0.190, Ge 4s 0.029, Ge 4p 0.136 and C 2p 0.090. So the states there are 75% Ta 5d, 1% Sn 5s, 7% Sn 5p, 1% Ge 4s, 5% Ge 4p, 7% C 2p and 4% in other orbitals.", "All the states, of both spins, per eV and atom: 0.342 at the Fermi level. Below it they average 0.276 over 0.3 eV and 0.375 over 1.5 eV, and above it 0.495 and 0.459.", "Within 1.5 eV of the Fermi level, and averaged over about 0.1 eV, that density is highest (0.62) at −0.75 eV, and stays above half of that from −1.13 to −0.28 eV. It is lowest (0.27) at −1.25 eV."]}], "notes_on_the_results": {"notes": ["Part of Ta 5d lies far down, among the s bands, which pull its lower mark down to −8.9 eV, so that isn't given as a value.", "Part of Sn 5p lies far down, among the s bands, which pull its lower mark down to −8.6 eV, so that isn't given as a value.", "Within 1.5 eV of the Fermi level the density of states, per eV and atom and averaged over about 0.1 eV, is highest (0.62) at −0.75 eV. It stays above half of that from −1.13 to −0.28 eV. Within 1.5 eV of the Fermi level it is lowest (0.27) at −1.25 eV."]}, "run_times": {"this_property": ["Our DFT code, r²SCAN single point with density of states (8 atoms, 507 k-points, 2,645-point k-mesh for the density of states): 54 s on 4 vCPUs (AMD EPYC)."]}}